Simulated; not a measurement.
{"formula": "CuInGaO4", "space_group": "R3m", "property": "magnetocrystalline anisotropy and orbital moments", "method": {"name": "r²SCAN with spin–orbit coupling, by second variation with a local stand-in for r²SCAN's exchange–correlation kernel in the spins' response", "program": "dft", "known_error": "On insulators with first-row d³ or high-spin d⁵ ions in our tests, it missed the measured anisotropy by up to 0.35 meV per magnetic atom."}, "notes": ["These values belong to the calculated collinear order, which may well not be the real one, and another order would have others.", "The finest k-mesh has 5,400 points, with 56 empty bands and a smearing of 0.1 eV.", "An element's sites are numbered as they come in the structure.", "The remaining notes are on the crystal's structure and ground state.", "In our tests on ten oxides and oxychlorides of divalent Cu, the gap in r²SCAN with a U missed measured ones by 0.4 eV on average, and was from 1.0 too narrow to 0.4 too wide.", "r²SCAN+U can choose the wrong magnetic order, or give one to a crystal that really has none."], "caution": "Some of these results are doubtful; see the notes after them.", "values": {"anisotropy_constant_MJ_per_m3": null}, "structure": {"cell": {"a": 3.4, "c": 24.232}, "sites": [["Cu", "3a", 0, 0, 0], ["In", "3a", 0, 0, 0.2147], ["Ga", "3a", 0, 0, 0.425], ["O", "3a", 0, 0, 0.0874], ["O", "3a", 0, 0, 0.3466], ["O", "3a", 0, 0, 0.5033], ["O", "3a", 0, 0, 0.9204]], "relaxed_in": "r²SCAN+U (U = 3 eV on Cu)", "starting_structure": "a calculated one from the Alexandria database"}, "ground_state": {"method": "r²SCAN+U", "program": "dft", "energy_above_hull_meV_per_atom": 68, "magnetic_order": "ferromagnetic", "kind_of_order_is_decided_in_this_method": false}, "notes_on_the_results": {"notes": ["None of the figures below is given as a value, since r²SCAN loses the gap that the crystal has in its ground state.", "Spin–orbit coupling is added to the collinear state by second variation. In r²SCAN the spin moments within atomic spheres are Cu 0.68, O1 0.08, O2 0.15, O4 0.08 μB. This calculation leaves out the U, so its moments and gap differ from the ground state's. The net spin moment gives μ₀M = 0.15 T.", "The easy axis comes out as c. Spins at right angles to it, along a, cost 0.93 meV per magnetic atom more, so K = 1.84 MJ/m³, to within about 0.07 from the k-points and their smearing.", "Orbital moments within atomic spheres, in second variation, with the spins along c and then along a, and positive where parallel to the atom's spin: Cu 0.044 and 0.070; O2 −0.011 and −0.002; O4 0.000 and −0.002 μB.", "The remaining notes are on the crystal's structure and ground state.", "The magnetic order is undecided, since the lowest states are too close to rank with confidence."]}, "run_times": {"this_property": ["r²SCAN single point with force-theorem magnetic anisotropy, 2 runs (7 atoms, spin-polarised): 53 s (256 k-points) and 2.6 min (675 k-points) on 4 vCPUs (Intel Xeon).", "r²SCAN single point with force-theorem magnetic anisotropy (7 atoms, 675 k-points, 5,400-point k-mesh for the non-self-consistent bands, spin-polarised): 55 s on 16 vCPUs (AMD EPYC).", "pymatgen, Ewald sums of magnetic dipoles: 1 s on 4 vCPUs (AMD EPYC).", "Together these used 29 vCPU-minutes."]}}